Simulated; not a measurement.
{"material": "amorphous Si₀.₇Al₀.₃O₁.₅₉N₀.₁₈ on monolayer MoS₂", "family": "amorphous insulators on monolayer channels", "design": {"channel": "MoS2", "host": "Si", "guest": "Al", "share": 0.3, "nitrogen": 0.1}, "what": "one periodic stack of amorphous Si₀.₇Al₀.₃O₁.₅₉N₀.₁₈ and monolayer MoS₂, with two interfaces", "formula": "Al14Mo12H8N8O79S24Si33", "method": "A stack is periodic, with one perfect trigonal prismatic sheet of 12 formula units between the two faces of a film of the insulator. The film was melted and quenched alone by the learned potential PET-MAD, with every mass set to 25 u, and four hydrogens on each face, which extra anions balance (two H₂O in an oxide). Restraints kept it within 21 Å, the anions apart, and each hydrogen on an anion near its face. That potential, with D3's dispersion, laid the sheet on the film and set the stack's height. Then r²SCAN+rVV10 relaxed its atoms for up to about eight steps at Γ, and r²SCAN at one other k-point lined up the sheet and the film's middle by the potentials at their atoms. The insulator's edges are medians over 6 cells of the glass alone, which PET-MAD quenched and r²SCAN relaxed. They are from PBE0 with 1/ε∞ of exact exchange, in one snapshot of PET-MAD's zero-point and 300 K vibrations. The sheet is cut from the 2H crystal, as r²SCAN+rVV10 relaxes that. Its edges are the free sheet's in HSE06, each moved as spin–orbit coupling moves r²SCAN's. The code is our DFT code, but for the crystal, the spin–orbit shifts and the glass's ε∞, which are VASP's.", "check_against_measurements": {"summary": "This method failed its check, against 20 barriers for holes by photoemission on MoS₂ and WS₂ of one or more layers. A change of insulator was 1.31 eV off (root mean square), where 0.5 was allowed and predicting no change gives 1.28. The values were 1.0 eV off, and the worst, one each of TiO₂ and ZnO, 2.5 eV. Three changes of channel on silica were 0.95 eV off, against 0.57. Six conduction edges by internal photoemission were from 0.4 eV too low to 1.4 eV too high. These figures are from before hydrogen was tethered to the anions in the melt. The channel's gap, which the barrier for electrons subtracts, is unchecked, as are the density, the permittivity and the bonds.", "properties": {}}, "caveats": ["The barriers rest on the dipoles of the film's faces, which the potential and the assumed amount of hydrogen set, and the standard errors leave that out. The potential feels no long-range field, and nothing keeps a film unpolarised. So a stack's barriers are for the film's middle, between faces whose own can differ by 2 eV. An insulator that is grown on a sheet may meet it quite differently, and its screening of the sheet's gap isn't included.", "A stack has a gap if r²SCAN gives it over 0.3 eV at its one k-point. The others are averaged in, and the mean is unsound if they are the majority.", "By our own rule, a cell is partly crystallised if its cations' strongest Bragg peak is over half a perfect crystal's. Glassy ones have 0.15 to 0.4 of it, and some lie between.", "The hybrid's gaps of these glasses can miss those of real films by about 2 eV either way. Silica's is 9.9 eV against a measured 8.9 (Afanas'ev and Stesmans, 2000).", "The quick quench leaves defects in some films, such as molecules of water, or silicon with under four anions."], "against_photoemission": "This very pair wasn't compared. In the check's SiO₂ on monolayer MoS₂, the insulator's conduction edge over the channel's valence edge is 1.41 eV above one group's measured value. In the check's SiO₂ on multilayer MoS₂, the insulator's conduction edge over the channel's valence edge is 0.97 eV above one group's measured value. Nitrogen moves the valence edge, and this design may miss by another amount.", "this_stack": {"electron_barrier_ev": 3.451, "hole_barrier_ev": 2.548, "r2scan_gap_at_one_k_point_ev": 1.581}, "mean_of_all_stacks": {"electron_barrier_ev": 2.873, "hole_barrier_ev": 3.122, "percent_with_a_gap": 93.75}, "partly_crystallised": false, "strongest_bragg_peak_of_the_cations": 0.188, "closest_pair_across_without_hydrogen": {"atoms": "S–O", "angstrom": 2.97}, "hydrogens_on_no_anion": 0, "oxygens_with_two_or_more_hydrogens": 0, "silicons_with_under_four_anions": 0, "quench_ps": 13.8, "structure_from_learned_potential": {"lattice_angstrom": [[11.0, 0.0, 0.0], [-5.5, 9.526, 0.0], [0.0, 0.0, 27.825]], "sites_fractional": [["Mo", 0.154, 0.6615, 0.0559], ["S", 0.8211, 0.3288, 0.9999], ["S", 0.8217, 0.3287, 0.1117], ["Mo", 0.3225, 0.9958, 0.0556], ["S", 0.9869, 0.6616, 1.0], ["S", 0.9873, 0.6617, 0.1117], ["Mo", 0.1539, 0.1627, 0.0552], ["S", 0.8197, 0.829, 0.0009], ["S", 0.8205, 0.8291, 0.1124], ["Mo", 0.3209, 0.4958, 0.0552], ["S", 0.9866, 0.1617, 0.9997], ["S", 0.9885, 0.1634, 0.1114], ["Mo", 0.4894, 0.8293, 0.0562], ["S", 0.1539, 0.4956, 0.9996], ["S", 0.1544, 0.4953, 0.1114], ["Mo", 0.4884, 0.3284, 0.0556], ["S", 0.1538, 0.9945, 0.9999], ["S", 0.1534, 0.9952, 0.1103], ["Mo", 0.6536, 0.662, 0.0564], ["S", 0.3217, 0.3288, 0.9994], ["S", 0.3212, 0.3288, 0.111], ["Mo", 0.8207, 0.9957, 0.0562], ["S", 0.4886, 0.6635, 1.0], ["S", 0.4854, 0.6616, 0.1114], ["Mo", 0.6554, 0.1621, 0.0558], ["S", 0.3232, 0.8286, 0.001], ["S", 0.3214, 0.8292, 0.1117], ["Mo", 0.821, 0.4945, 0.0561], ["S", 0.4888, 0.1621, 0.9998], ["S", 0.4889, 0.1626, 0.1115], ["Mo", 0.9856, 0.8271, 0.0558], ["S", 0.6554, 0.4961, 0.0004], ["S", 0.6539, 0.4947, 0.1119], ["Mo", 0.9873, 0.3289, 0.0555], ["S", 0.6552, 0.9955, 0.0001], ["S", 0.6551, 0.9962, 0.1121], ["O", 0.1878, 0.0669, 0.5538], ["O", 0.5071, 0.5114, 0.9023], ["O", 0.2564, 0.395, 0.6651], ["O", 0.0871, 0.3446, 0.5079], ["O", 0.9187, 0.8953, 0.5861], ["Al", 0.4844, 0.7431, 0.7046], ["O", 0.3172, 0.566, 0.5872], ["O", 0.7101, 0.8007, 0.3639], ["O", 0.386, 0.6076, 0.8474], ["O", 0.3959, 0.7136, 0.5075], ["Si", 0.3943, 0.6406, 0.457], ["Al", 0.8563, 0.7123, 0.5979], ["Si", 0.1768, 0.6108, 0.394], ["Si", 0.331, 0.5492, 0.6442], ["Si", 0.2773, 0.8736, 0.8477], ["Si", 0.7876, 0.8772, 0.8544], ["O", 0.6936, 0.2012, 0.8667], ["Si", 0.7975, 0.9352, 0.3299], ["N", 0.7659, 0.8773, 0.2715], ["Si", 0.3064, 0.6333, 0.8016], ["O", 0.2846, 0.0932, 0.2098], ["O", 0.1601, 0.4931, 0.7877], ["Si", 0.5857, 0.4249, 0.5802], ["O", 0.9322, 0.6731, 0.5506], ["N", 0.9184, 0.9578, 0.8149], ["O", 0.7698, 0.0644, 0.3406], ["Si", 0.015, 0.4185, 0.535], ["Al", 0.9108, 0.4032, 0.4296], ["Si", 0.8409, 0.9735, 0.4737], ["O", 0.5266, 0.4062, 0.2546], ["Si", 0.3169, 0.1558, 0.4182], ["Si", 0.7152, 0.2547, 0.8096], ["Si", 0.104, 0.9984, 0.3458], ["O", 0.6755, 0.0955, 0.7916], ["N", 0.3141, 0.2701, 0.4593], ["O", 0.4499, 0.9645, 0.8536], ["O", 0.0709, 0.8658, 0.3799], ["O", 0.2951, 0.8685, 0.2566], ["O", 0.2874, 0.6443, 0.3496], ["Si", 0.5079, 0.5665, 0.848], ["Si", 0.6178, 0.0356, 0.8467], ["O", 0.6839, 0.5899, 0.5943], ["Si", 0.2912, 0.0155, 0.2571], ["Al", 0.0867, 0.2604, 0.4563], ["O", 0.1358, 0.0457, 0.6477], ["O", 0.0135, 0.3171, 0.858], ["O", 0.5739, 0.9162, 0.6938], ["O", 0.7807, 0.8102, 0.4612], ["O", 0.2326, 0.0056, 0.4514], ["Si", 0.7237, 0.0273, 0.6711], ["Al", 0.9499, 0.047, 0.7519], ["O", 0.95, 0.7192, 0.8159], ["O", 0.3225, 0.8065, 0.59], ["Si", 0.5734, 0.411, 0.7697], ["O", 0.5363, 0.8771, 0.2477], ["O", 0.0925, 0.6246, 0.6362], ["O", 0.7852, 0.9848, 0.5271], ["Si", 0.2458, 0.7636, 0.6429], ["O", 0.9153, 0.3448, 0.5783], ["O", 0.5257, 0.4182, 0.5244], ["Si", 0.2949, 0.6768, 0.5547], ["O", 0.0118, 0.5379, 0.3905], ["O", 0.1915, 0.9456, 0.8251], ["O", 0.8511, 0.8213, 0.8967], ["N", 0.4984, 0.5723, 0.4492], ["Al", 0.0987, 0.9076, 0.6859], ["Si", 0.4554, 0.9375, 0.2779], ["O", 0.7407, 0.2743, 0.4077], ["N", 0.0516, 0.949, 0.7425], ["Si", 0.5994, 0.7683, 0.2536], ["N", 0.2588, 0.7914, 0.4078], ["Al", 0.8015, 0.1447, 0.3955], ["O", 0.5959, 0.2858, 0.7919], ["O", 0.2524, 0.7416, 0.8151], ["O", 0.7238, 0.9535, 0.6186], ["O", 0.4584, 0.1562, 0.4028], ["Al", 0.6463, 0.7369, 0.4201], ["Al", 0.898, 0.5689, 0.7749], ["N", 0.0185, 0.0766, 0.468], ["O", 0.9723, 0.2839, 0.4168], ["O", 0.4233, 0.6874, 0.7611], ["O", 0.1752, 0.9982, 0.2951], ["O", 0.4539, 0.361, 0.6162], ["O", 0.66, 0.3314, 0.5807], ["O", 0.4936, 0.6306, 0.2873], ["O", 0.9185, 0.462, 0.4895], ["O", 0.4899, 0.606, 0.6691], ["O", 0.3203, 0.6818, 0.6704], ["O", 0.9667, 0.0057, 0.3367], ["O", 0.8275, 0.4584, 0.658], ["O", 0.4867, 0.7758, 0.4162], ["Si", 0.4875, 0.4208, 0.4696], ["Si", 0.8435, 0.9983, 0.5801], ["Si", 0.6076, 0.3011, 0.3937], ["O", 0.7404, 0.1755, 0.6566], ["O", 0.9991, 0.1369, 0.5888], ["O", 0.8418, 0.0231, 0.7039], ["O", 0.6849, 0.9417, 0.8659], ["Al", 0.5987, 0.31, 0.2778], ["Si", 0.1486, 0.8451, 0.426], ["O", 0.8795, 0.3868, 0.7948], ["Si", 0.0829, 0.0501, 0.5963], ["Al", 0.7768, 0.3157, 0.6189], ["O", 0.6225, 0.3423, 0.339], ["O", 0.9478, 0.7414, 0.6554], ["Si", 0.4784, 0.5185, 0.2439], ["Al", 0.1756, 0.0978, 0.4953], ["O", 0.0026, 0.2227, 0.7682], ["O", 0.2224, 0.1407, 0.3721], ["Si", 0.0086, 0.6353, 0.5117], ["N", 0.1283, 0.5975, 0.5348], ["O", 0.7354, 0.315, 0.2477], ["O", 0.2322, 0.5425, 0.4361], ["O", 0.4826, 0.3627, 0.7222], ["O", 0.4877, 0.4508, 0.8089], ["Al", 0.4235, 0.4027, 0.672], ["Si", 0.393, 0.7999, 0.3741], ["Al", 0.8212, 0.6741, 0.8631], ["O", 0.0074, 0.6221, 0.7266], ["O", 0.4729, 0.9205, 0.3352], ["O", 0.5865, 0.661, 0.2098], ["O", 0.3205, 0.4378, 0.2219], ["Si", 0.0221, 0.3476, 0.8004], ["O", 0.7317, 0.5375, 0.7642], ["O", 0.207, 0.8236, 0.9006], ["O", 0.7541, 0.0236, 0.4396], ["O", 0.6719, 0.7014, 0.8371], ["O", 0.0469, 0.74, 0.4662], ["O", 0.7583, 0.5023, 0.8771], ["O", 0.4646, 0.1015, 0.2749], ["O", 0.6021, 0.4063, 0.4334], ["Si", 0.9623, 0.6005, 0.6707], ["Si", 0.0366, 0.8984, 0.7994], ["O", 0.2398, 0.8775, 0.6752], ["H", 0.7523, 0.3371, 0.2141], ["H", 0.2264, 0.0448, 0.182], ["H", 0.2879, 0.3422, 0.2126], ["H", 0.8366, 0.8529, 0.2581], ["H", 0.7919, 0.4592, 0.8994], ["H", 0.2519, 0.7911, 0.9228], ["H", 0.5626, 0.4661, 0.9055], ["H", 0.0019, 0.227, 0.8661]]}, "structure_after_r2scan": {"lattice_angstrom": [[11.0, 0.0, 0.0], [-5.5, 9.526, 0.0], [0.0, 0.0, 27.825]], "sites_fractional": [["Mo", 0.1247, 0.6456, 0.0566], ["S", 0.7919, 0.3132, 0.0001], ["S", 0.7921, 0.3123, 0.1124], ["Mo", 0.2923, 0.9798, 0.0562], ["S", 0.958, 0.6455, 0.0002], ["S", 0.9581, 0.6459, 0.1126], ["Mo", 0.1247, 0.146, 0.0557], ["S", 0.7895, 0.8115, 0.0009], ["S", 0.7915, 0.8127, 0.1129], ["Mo", 0.2915, 0.4795, 0.0561], ["S", 0.9576, 0.1455, 0.9998], ["S", 0.9592, 0.1466, 0.1122], ["Mo", 0.459, 0.8125, 0.0571], ["S", 0.1251, 0.4799, 0.9999], ["S", 0.125, 0.4789, 0.1125], ["Mo", 0.4585, 0.3121, 0.0561], ["S", 0.1244, 0.9782, 0.9999], ["S", 0.1237, 0.979, 0.1115], ["Mo", 0.6241, 0.6457, 0.0571], ["S", 0.2922, 0.313, 0.9998], ["S", 0.2912, 0.3119, 0.1118], ["Mo", 0.7919, 0.9792, 0.0565], ["S", 0.4588, 0.6469, 0.0004], ["S", 0.4564, 0.6447, 0.1126], ["Mo", 0.6254, 0.146, 0.0561], ["S", 0.2933, 0.8122, 0.0014], ["S", 0.2916, 0.8131, 0.1129], ["Mo", 0.7918, 0.4793, 0.0567], ["S", 0.4587, 0.1457, 0.9998], ["S", 0.4598, 0.1464, 0.1121], ["Mo", 0.957, 0.8116, 0.0562], ["S", 0.6259, 0.4799, 0.0009], ["S", 0.6242, 0.4783, 0.1129], ["Mo", 0.9587, 0.3128, 0.0561], ["S", 0.6249, 0.9786, 0.0003], ["S", 0.626, 0.9801, 0.1128], ["O", 0.194, 0.0675, 0.5533], ["O", 0.5134, 0.5217, 0.9022], ["O", 0.2632, 0.3973, 0.6642], ["O", 0.0933, 0.3487, 0.5079], ["O", 0.9263, 0.8991, 0.5868], ["Al", 0.4936, 0.7439, 0.7032], ["O", 0.3214, 0.5675, 0.5861], ["O", 0.7155, 0.8057, 0.3635], ["O", 0.3967, 0.6203, 0.8467], ["O", 0.4023, 0.7183, 0.5071], ["Si", 0.4024, 0.644, 0.4572], ["Al", 0.8639, 0.7156, 0.5984], ["Si", 0.1853, 0.6152, 0.3944], ["Si", 0.3377, 0.5514, 0.643], ["Si", 0.2867, 0.876, 0.8456], ["Si", 0.7986, 0.8864, 0.8551], ["O", 0.6985, 0.2077, 0.8676], ["Si", 0.8062, 0.9411, 0.3302], ["N", 0.7766, 0.8838, 0.2715], ["Si", 0.3162, 0.6387, 0.7996], ["O", 0.2848, 0.0771, 0.2073], ["O", 0.1652, 0.4993, 0.7902], ["Si", 0.5936, 0.4268, 0.58], ["O", 0.9404, 0.6788, 0.5506], ["N", 0.9289, 0.9656, 0.8152], ["O", 0.7773, 0.0698, 0.3402], ["Si", 0.0213, 0.4228, 0.535], ["Al", 0.9178, 0.4079, 0.4292], ["Si", 0.8509, 0.9782, 0.4733], ["O", 0.5311, 0.4113, 0.2535], ["Si", 0.3267, 0.1595, 0.4182], ["Si", 0.7207, 0.2607, 0.8105], ["Si", 0.1118, 0.0022, 0.346], ["O", 0.6818, 0.1016, 0.7926], ["N", 0.3245, 0.2742, 0.459], ["O", 0.4577, 0.9693, 0.8555], ["O", 0.0807, 0.869, 0.3794], ["O", 0.2991, 0.8654, 0.2601], ["O", 0.2965, 0.6519, 0.3498], ["Si", 0.5174, 0.577, 0.8478], ["Si", 0.6258, 0.0423, 0.848], ["O", 0.6921, 0.5916, 0.5942], ["Si", 0.2918, 0.0103, 0.2572], ["Al", 0.0919, 0.2651, 0.4562], ["O", 0.1447, 0.0504, 0.6476], ["O", 0.0133, 0.3146, 0.8578], ["O", 0.5832, 0.9179, 0.6939], ["O", 0.7911, 0.815, 0.4604], ["O", 0.2403, 0.0095, 0.4514], ["Si", 0.733, 0.0319, 0.6715], ["Al", 0.9601, 0.0532, 0.7521], ["O", 0.9572, 0.7246, 0.816], ["O", 0.3288, 0.8098, 0.5896], ["Si", 0.5802, 0.4178, 0.7697], ["O", 0.5465, 0.885, 0.2494], ["O", 0.0996, 0.627, 0.6363], ["O", 0.7949, 0.9879, 0.5269], ["Si", 0.2528, 0.7663, 0.6428], ["O", 0.9225, 0.3487, 0.5783], ["O", 0.5366, 0.4223, 0.5239], ["Si", 0.3008, 0.6803, 0.5542], ["O", 0.0205, 0.5424, 0.3903], ["O", 0.1993, 0.9498, 0.826], ["O", 0.8618, 0.8298, 0.8974], ["N", 0.5076, 0.5771, 0.4494], ["Al", 0.1083, 0.9133, 0.6861], ["Si", 0.4615, 0.9413, 0.2794], ["O", 0.7486, 0.2794, 0.4065], ["N", 0.0611, 0.9548, 0.7426], ["Si", 0.6096, 0.7757, 0.2538], ["N", 0.2671, 0.7949, 0.4094], ["Al", 0.8091, 0.1491, 0.3953], ["O", 0.6024, 0.2933, 0.7929], ["O", 0.2733, 0.7582, 0.8078], ["O", 0.7331, 0.9608, 0.6184], ["O", 0.4677, 0.158, 0.4036], ["Al", 0.6542, 0.7428, 0.4201], ["Al", 0.9045, 0.5754, 0.775], ["N", 0.0282, 0.0826, 0.4672], ["O", 0.9789, 0.2883, 0.4164], ["O", 0.4297, 0.6775, 0.7585], ["O", 0.1751, 0.9982, 0.2938], ["O", 0.4609, 0.362, 0.6156], ["O", 0.6676, 0.3329, 0.5805], ["O", 0.5031, 0.6373, 0.2872], ["O", 0.9241, 0.4659, 0.4893], ["O", 0.4978, 0.6077, 0.6667], ["O", 0.3292, 0.6852, 0.6693], ["O", 0.9747, 0.0113, 0.3389], ["O", 0.8344, 0.4635, 0.6575], ["O", 0.4956, 0.7803, 0.4168], ["Si", 0.4967, 0.4251, 0.4694], ["Si", 0.8524, 0.0027, 0.58], ["Si", 0.6143, 0.3041, 0.3932], ["O", 0.7478, 0.1799, 0.6575], ["O", 0.0081, 0.1411, 0.5885], ["O", 0.852, 0.0275, 0.7037], ["O", 0.6965, 0.9515, 0.8671], ["Al", 0.6001, 0.3124, 0.277], ["Si", 0.1566, 0.8494, 0.4263], ["O", 0.8853, 0.3918, 0.7958], ["Si", 0.091, 0.0535, 0.5963], ["Al", 0.7847, 0.3194, 0.6192], ["O", 0.6234, 0.3431, 0.3383], ["O", 0.9567, 0.7458, 0.6555], ["Si", 0.4862, 0.5265, 0.2432], ["Al", 0.1852, 0.1046, 0.4952], ["O", 0.0104, 0.2296, 0.7675], ["O", 0.235, 0.1434, 0.3712], ["Si", 0.0143, 0.6393, 0.5113], ["N", 0.1344, 0.6016, 0.534], ["O", 0.7366, 0.313, 0.2488], ["O", 0.2407, 0.5451, 0.4358], ["O", 0.4878, 0.3667, 0.7224], ["O", 0.4972, 0.4603, 0.809], ["Al", 0.4301, 0.4051, 0.6713], ["Si", 0.4017, 0.806, 0.3753], ["Al", 0.8311, 0.682, 0.8641], ["O", 0.0145, 0.6245, 0.7268], ["O", 0.4821, 0.9281, 0.3368], ["O", 0.5957, 0.6693, 0.2095], ["O", 0.3283, 0.4519, 0.2215], ["Si", 0.0267, 0.3517, 0.8007], ["O", 0.7388, 0.5437, 0.7631], ["O", 0.2085, 0.8052, 0.8961], ["O", 0.7632, 0.0281, 0.4394], ["O", 0.6821, 0.7106, 0.8377], ["O", 0.0509, 0.7429, 0.4655], ["O", 0.7657, 0.5103, 0.8785], ["O", 0.4657, 0.1026, 0.2743], ["O", 0.6106, 0.4113, 0.4323], ["Si", 0.9698, 0.6043, 0.671], ["Si", 0.0456, 0.9045, 0.7996], ["O", 0.2471, 0.8801, 0.6751], ["H", 0.7638, 0.3362, 0.2159], ["H", 0.2063, 0.0344, 0.1851], ["H", 0.2927, 0.3599, 0.2079], ["H", 0.8474, 0.8588, 0.2586], ["H", 0.8006, 0.4641, 0.8988], ["H", 0.2553, 0.7734, 0.9175], ["H", 0.5688, 0.4765, 0.9063], ["H", 0.0163, 0.2305, 0.865]]}, "definitions": "The barrier for holes is the channel's valence edge less the insulator's, and that for electrons is the insulator's conduction edge less the channel's. By our own rule, the glass's valence edge passes over one filled level for every 20 anions, which in oxides usually puts it 0.2 to 0.7 eV under the highest, and with nitrogen can put it further. Its conduction edge passes over up to as many empty levels that are spread over fewer than ten atoms.", "run_times": ["r²SCAN and HSE06 on the channel in our DFT code, 2 runs (3 to 12 atoms): 8 to 30 s each on 16 vCPUs (AMD EPYC, Intel Xeon).", "melt, quench and vibrations of the glass with PET-MAD, 6 runs (119 atoms): 1,341 to 2,160 s each on 4 vCPUs (AMD EPYC, Intel Xeon).", "r²SCAN relaxation of the glass in our DFT code, 6 runs (119 atoms): 107 to 405 s each on 16 vCPUs (AMD EPYC, Intel Xeon).", "levels of the glass in our DFT code, once with HSE06 and twice with dielectric-dependent PBE0, 6 runs (119 atoms): 224 to 442 s each on 16 vCPUs (AMD EPYC, Intel Xeon).", "melt and quench of the film with PET-MAD, 16 runs (142 atoms): 2,195 to 3,516 s each on 4 vCPUs (AMD EPYC).", "relaxation of the sheet on the film with PET-MAD and D3, 16 runs (178 atoms): 545 to 875 s each on 4 vCPUs (AMD EPYC).", "r²SCAN+rVV10 relaxation of the stack in our DFT code, 16 runs (178 atoms): 58 to 179 s each on 16 vCPUs (AMD EPYC, Intel Xeon)."]}